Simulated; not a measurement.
{"subject": "Diffusion of one S adatom on bare cubic TaN(100), distorted", "series": ["Adatoms on bare cubic TaN(100), distorted, in which the adatom changes", "S adatoms on bare faces of compounds and semiconductors, in which the substrate changes"], "substrate": "The cell has Ta₄₈N₄₈ and one adatom, in 12.41 × 12.41 Å at 90°, and is 20.4 Å high. The slab was cut from the bulk crystal, with 3 atomic layers. The lowest is held at the bulk's places. The best arrangements from annealing with the learned potential PET-MAD-S were at most 0.01 eV lower in DFT. Its lattice constants are r²SCAN+rVV10's. Real cubic TaN has vacancies. This perfect, thin slab distorts, which in r²SCAN+rVV10 lifts one top N in four and lowers the energy by about 0.17 eV for each top Ta. That pattern is this cell's, not a measured one, and another functional or an adsorbate can change it. The clean slab was relaxed in each semilocal method, also from one random shake, which found nothing lower by over 0.02 eV.", "method": {"rev-vdW-DF2": "Plane-wave PAW in the DFT code, with a cutoff of 510 eV (the middle of a smooth one), 3 × 3 k-points centred on Γ, Gaussian smearing of 0.15 eV extrapolated to zero, and a dipole correction. Sites and saddles were run without spin, unless a test of each found a lower magnetic state. Each site and saddle is converged to 0.03 eV/Å on DFT's own forces, and each saddle's DFT curvature along its path is negative or nearly zero, unless a doubt says otherwise. Forces had an SCF tolerance of 1e-6 eV an atom, which is looser than the default. Each energy had the default, and the program's search for lower electronic states. In a magnetic slab that search keeps the order of the slab's moments.", "r²SCAN+rVV10": "Converged in the same way in the same cell, with a cutoff of 510 eV. rev-vdW-DF2's points didn't give its barriers, so it had a search of its own, from those paths.", "RPBE": "Converged in the same way in the same cell, with a cutoff of 510 eV. Its points began at rev-vdW-DF2's, and it had no search of its own for other sites or paths.", "search": "The learned potential PET-MAD-S v1.6.0 and then PET-OMAD-S v1.0.0, corrected to this case's 99 rev-vdW-DF2 points, proposed the structures. From 21 unlike places it found 13 sites and traced 11 paths between sites. Exchange with the surface's atoms isn't covered. Every energy here is DFT's, but which sites a saddle joins, and the stability of each point in other directions, rest on that corrected potential.", "left_out": "The energies have no zero-point or thermal part, and no spin–orbit coupling. The cell is neutral, and the surface has no defects but those named."}, "known_errors": ["Against 87 measured barriers on flat faces, mostly of metals, r²SCAN+rVV10's median error is 26% (0.08 eV), more often too high than too low, which misses our mark of 20%. Between cases that share an adatom or a substrate and differ by over 0.1 eV, it has the right order in 169 of 186 pairs, with a mean error of 47% of the mean difference. The measurements have errors too, and those of different laboratories sometimes differ severalfold. Only 9 of them aren't on metals (Ge(001), Si(001), TiO2(110), graphene), and there the median error is 31% (0.09 eV), or 26% in PBEsol.", "Against 26 measured adsorption energies of metal atoms, nearly all on metals, r²SCAN+rVV10's median error is 26% (0.53 eV; always guessing the measured median gives 15%), and it binds too strongly in 21. That misses our mark of 10%.", "A harder search from other starts, begun on another potential, was made for 19 random cases of this sort (4 slower ones, on the less symmetric faces above all, had not ended, and may do worse). It changed 1 of 18 barriers by over 0.03 eV (+0.12 eV), and 3 more had a value in only one of the searches. Rearranged structures are only met by chance, and it met one over 0.1 eV below the usual search's lowest in 4 of those cases. In one its lowest site was 0.1 eV (3%) lower.", "Thicker or wider slabs of this sort weren't tried with an adatom."], "meanings": "An adsorption energy is from the clean slab and the free atom, and is negative where the atom binds. A barrier for hopping is the highest saddle on the lowest route that was found from the adatom's lowest site to a copy of it, less that site's energy. A structure counts as rearranged, and not as a site, if an atom of the slab has left its place, or if the adatom lies over 2 Å below where it would touch the slab from above (by covalent radii).", "doubts": ["Some of these results are doubtful; see the notes after them."], "energies_eV": {"barrier for hopping, in the easiest direction": {"rev-vdW-DF2": 0.34, "RPBE": 0.515}, "barrier for hopping, in any other direction": {"rev-vdW-DF2": 0.466, "RPBE": 0.645}, "adsorption energy": {"rev-vdW-DF2": -4.923, "RPBE": -4.634}}, "not_found": ["r²SCAN+rVV10 has no barrier for hopping in the easiest direction, as its search ended with no route whose site and highest saddle it had both matched to converged ones.", "The adsorption energy isn't given in r²SCAN+rVV10, as atoms of this thin slab's middle layer have come off the held one."], "agreement_between_methods": ["The barrier for hopping spans 0.175 eV among these 2 methods, or 41% of their mean size.", "The adsorption energy spans 0.289 eV among these 2 methods, or 6% of their mean size.", "They agree on the sign of each energy that more than one of them gives."], "rates_per_second": {"about": "At 25, 100, 250 and 400 °C, for crossing one copy of that saddle from the site that its barrier counts from, by transition-state theory with no tunnelling or recrossing. Every method takes rev-vdW-DF2's prefactors, which treat the adatom alone, on a held slab, as a quantum harmonic oscillator. The prefactors haven't been checked against measurements, and an error of 0.1 eV in a barrier changes a rate 49-fold at 25 °C and 5.6-fold at 400 °C.", "hopping, in the easiest direction": {"prefactor": "3.0e12, 2.9e12, 2.9e12, 2.8e12 (from vibrations of 2.9, 3.0 and 13.7 THz at the site, and 3.9 and 11.0 THz across the saddle)", "rev-vdW-DF2": "5.3e6, 7.5e7, 1.5e9, 8.0e9", "RPBE": "5.9e3, 3.2e5, 3.1e7, 3.9e8", "fastest_over_slowest": "9.1e2, 2.3e2, 49, 20"}, "hopping, in any other direction": {"prefactor": "2.8e12, 2.7e12, 2.6e12, 2.6e12 (from vibrations of 2.9, 3.0 and 13.7 THz at the site, and 4.2 and 11.0 THz across the saddle)", "rev-vdW-DF2": "3.7e4, 1.4e6, 8.6e7, 8.5e8", "RPBE": "3.5e1, 5.3e3, 1.6e6, 3.9e7", "fastest_over_slowest": "1.1e3, 2.6e2, 53, 22"}}, "routes_in_rev-vdW-DF2": {"barrier for hopping, in the easiest direction": "On the corrected potential the route has 8 moves, of 1.5, 1.5, 1.5, 1.5, 1.5, 1.5, 1.5 and 1.5 Å, and advances by (0.0, 6.2) Å.", "barrier for hopping, in any other direction": "On the corrected potential the route has 5 moves, of 1.5, 1.5, 3.3, 2.9 and 3.3 Å, and advances by (12.4, 0.0) Å."}, "sites_and_saddles_in_rev-vdW-DF2": {"lowest site": {"nearest_neighbours_A": "1 Ta at 2.18", "height_over_the_clean_slab's_outermost_atom_A": 2.32, "most_displaced_atom_of_the_slab": "Ta, by 0.64 Å", "adatom's_Bader_charge_e": -0.76, "adatom's_Hirshfeld_moment_muB": 0.0, "change_in_the_work_function_eV": 0.43, "atoms_around_the_adatom_A": "S 0.00 0.00 0.00; Ta -0.10 -0.07 -2.18; N 1.41 1.44 -2.75; N -1.62 -1.62 -2.56; N -1.67 1.42 -2.65; N 1.42 -1.63 -2.68; Ta -0.19 3.03 -2.85; Ta 3.07 -0.17 -2.82"}, "saddle of the hop in the easiest direction": {"energy_over_the_lowest_site_eV": 0.34, "nearest_neighbours_A": "1 Ta at 2.29", "height_over_the_clean_slab's_outermost_atom_A": 1.91, "most_displaced_atom_of_the_slab": "Ta, by 0.39 Å", "adatom's_Bader_charge_e": -0.84, "adatom's_Hirshfeld_moment_muB": 0.0, "change_in_the_work_function_eV": 0.45, "adatom's_rough_share_of_the_motion_along_the_path": 0.73, "atoms_around_the_adatom_A": "S 0.00 0.00 0.00; Ta 1.07 -0.01 -2.02; N -0.48 -1.61 -2.41; N -0.44 1.68 -2.37; Ta -1.97 0.09 -2.32; N 2.68 -1.50 -2.01; N 2.60 1.58 -2.08; Ta 1.18 -3.02 -2.42"}, "saddle of the hop in another direction": {"energy_over_the_lowest_site_eV": 0.466, "nearest_neighbours_A": "1 Ta at 2.30", "height_over_the_clean_slab's_outermost_atom_A": 1.93, "most_displaced_atom_of_the_slab": "N, by 0.39 Å", "adatom's_Bader_charge_e": -0.84, "adatom's_Hirshfeld_moment_muB": 0.0, "change_in_the_work_function_eV": 0.45, "adatom's_rough_share_of_the_motion_along_the_path": 0.72, "atoms_around_the_adatom_A": "S 0.00 0.00 0.00; Ta -1.00 0.00 -2.07; N 0.51 -1.66 -2.30; N 0.42 1.72 -2.29; Ta 1.76 0.06 -2.32; N -2.63 -1.53 -2.28; N -2.64 1.57 -2.27; Ta -1.04 -3.08 -2.46"}, "other site 1": {"energy_over_the_lowest_site_eV": 0.132, "nearest_neighbours_A": "2 Ta at 2.47", "height_over_the_clean_slab's_outermost_atom_A": 1.82, "most_displaced_atom_of_the_slab": "N, by 0.36 Å", "adatom's_Bader_charge_e": -0.88, "adatom's_Hirshfeld_moment_muB": 0.0, "change_in_the_work_function_eV": 0.47, "atoms_around_the_adatom_A": "S 0.00 0.00 0.00; Ta -0.14 1.37 -2.05; Ta -0.14 -1.37 -2.05; N -1.86 0.00 -2.12; N 1.62 0.00 -2.35; N -1.58 3.08 -1.98; N -1.58 -3.08 -1.98; N 1.48 3.09 -2.15; N 1.48 -3.09 -2.15"}, "other site 2": {"energy_over_the_lowest_site_eV": 0.134, "nearest_neighbours_A": "2 Ta at 2.47", "height_over_the_clean_slab's_outermost_atom_A": 1.82, "most_displaced_atom_of_the_slab": "Ta, by 0.32 Å", "adatom's_Bader_charge_e": -0.88, "adatom's_Hirshfeld_moment_muB": 0.0, "change_in_the_work_function_eV": 0.47, "atoms_around_the_adatom_A": "S 0.00 0.00 0.00; Ta 0.13 1.37 -2.05; Ta 0.13 -1.37 -2.05; N 1.84 0.00 -2.13; N -1.63 0.00 -2.35; N 1.56 3.08 -1.97; N 1.56 -3.08 -1.97; N -1.49 3.09 -2.15; N -1.49 -3.09 -2.15"}}, "in_the_other_searches": {"r²SCAN+rVV10": {"lowest site": {"nearest_neighbours_A": "1 Ta at 2.40, 1 Ta at 2.60", "size_of_the_adatom's_moment_muB": 0.0}}}, "clean_surface": {"work_function_eV": {"rev-vdW-DF2": 3.69, "r²SCAN+rVV10": 3.33, "RPBE": 3.24}, "top_layer's_d_band_centre_from_the_Fermi_level_eV": {"rev-vdW-DF2": {"Ta": 0.46}}, "largest_Hirshfeld_moment_of_an_atom_muB": {"rev-vdW-DF2": 0.0, "r²SCAN+rVV10": 0.34, "RPBE": 0.0}}, "free_atom": {"moment_muB": {"rev-vdW-DF2": 2.0, "r²SCAN+rVV10": 2.0, "RPBE": 2.0}}, "notes_on_the_results": {"doubts": ["A structure from another search, in which atoms of this thin slab's middle layer have come off the held one, lies 0.34 eV lower in RPBE. It isn't counted as a site.", "The search in r²SCAN+rVV10 stopped at its limit of paths or time, with rival routes untraced, so a barrier may be too high, and the direction that is called the easiest is only the easiest that was found.", "rev-vdW-DF2 converged on a lower saddle than the one given, which the search's last paths don't include, so it may have missed a lower route.", "The clean slab is magnetic in r²SCAN+rVV10 (up to 0.34 μB on an atom), but not in rev-vdW-DF2 and RPBE. That magnetism may be an error of the functional, which its values then carry."]}, "run_times": ["r²SCAN+rVV10 relaxation of a clean slab (96 atoms): 7,028 s on 16 vCPUs (AMD EPYC).", "rev-vdW-DF2 relaxation of a clean slab, 2 runs (96 atoms): 578 to 790 s each on 16 vCPUs (AMD EPYC).", "search for sites and paths on the learned potential PET-MAD-S v1.6.0 (97 atoms): 455 s on 8 vCPUs (AMD EPYC).", "rev-vdW-DF2 single points that steer the search in the DFT code, 10 runs (97 atoms): 166 to 608 s each on 16 vCPUs (AMD EPYC, AMD EPYC 9755, Intel Xeon, Intel Xeon 6975P-C).", "search for sites and paths on the learned potential PET-OMAD-S v1.0.0, corrected to the DFT points so far, 8 runs (97 atoms): 302 to 4,451 s each on 8 vCPUs (AMD EPYC, Intel Xeon).", "search for sites and paths on the learned potential PET-OMAD-S v1.0.0, corrected to the DFT points so far, 4 runs (97 atoms): 519 to 5,826 s each on 16 vCPUs (AMD EPYC).", "rev-vdW-DF2 points that settle a minimum, and its search for lower states, in the DFT code, 8 runs (97 atoms): 1,038 to 2,895 s each on 16 vCPUs (AMD EPYC, Intel Xeon).", "rev-vdW-DF2 points that settle a saddle, and its search for lower states, in the DFT code, 7 runs (97 atoms): 1,211 to 3,686 s each on 16 vCPUs (AMD EPYC, Intel Xeon).", "rev-vdW-DF2 single point of a clean slab, with the search for lower states, in the DFT code (96 atoms): 542 s on 16 vCPUs (AMD EPYC).", "rev-vdW-DF2 states of a free atom in the DFT code (1 atoms): 233 s on 8 vCPUs (AMD EPYC 9755).", "rev-vdW-DF2 single points for the adatom's vibrations in the DFT code, 3 runs (97 atoms): 438 to 731 s each on 16 vCPUs (Intel Xeon, Intel Xeon 6975P-C).", "r²SCAN+rVV10 single point of a clean slab, with the search for lower states, in the DFT code (96 atoms): 89 s on one H100.", "r²SCAN+rVV10 states of a free atom in the DFT code (1 atoms): 369 s on 8 vCPUs (AMD EPYC).", "r²SCAN+rVV10 points that settle a saddle, and its search for lower states, in the DFT code, 12 runs (97 atoms): 2,151 to 17,385 s each on 32 vCPUs (AMD EPYC, AMD EPYC 9755, Intel Xeon, Intel Xeon 6975P-C, Intel Xeon Platinum 8488C).", "r²SCAN+rVV10 points that settle a minimum, and its search for lower states, in the DFT code, 6 runs (97 atoms): 1,875 to 10,776 s each on 32 vCPUs (AMD EPYC, AMD EPYC 9755, Intel Xeon, Intel Xeon 6975P-C, Intel Xeon Platinum 8488C).", "r²SCAN+rVV10 single points that steer the search in the DFT code, 29 runs (97 atoms): 1,407 to 4,498 s each on 16 vCPUs (AMD EPYC 9755, Intel Xeon, Intel Xeon 6975P-C, Intel Xeon Platinum 8124M, Intel Xeon Platinum 8375C, Intel Xeon Platinum 8488C).", "r²SCAN+rVV10 points that settle a saddle, and its search for lower states, in the DFT code, 5 runs (97 atoms): 4,258 to 10,476 s each on 16 vCPUs (AMD EPYC 9755, Intel Xeon 6975P-C).", "r²SCAN+rVV10 points that settle a minimum, and its search for lower states, in the DFT code (97 atoms): 13,316 s on 16 vCPUs (AMD EPYC 9755).", "RPBE relaxation of a clean slab, 2 runs (96 atoms): 728 to 980 s each on 16 vCPUs (AMD EPYC).", "RPBE single point of a clean slab, with the search for lower states, in the DFT code (96 atoms): 894 s on 16 vCPUs (AMD EPYC).", "RPBE states of a free atom in the DFT code (1 atoms): 69 s on 8 vCPUs (AMD EPYC 9755).", "RPBE points that settle a saddle, and its search for lower states, in the DFT code, 4 runs (97 atoms): 4,282 to 5,397 s each on 16 vCPUs (Intel Xeon).", "RPBE points that settle a minimum, and its search for lower states, in the DFT code, 3 runs (97 atoms): 3,196 to 4,894 s each on 16 vCPUs (Intel Xeon).", "rev-vdW-DF2 points that settle a minimum, and its search for lower states, in the DFT code (97 atoms): 62 s on one H100.", "RPBE points that settle a minimum, and its search for lower states, in the DFT code (97 atoms): 97 s on one H100."]}